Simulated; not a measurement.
{"formula": "Zr2Ti3Si4", "space_group": "P2_1/c", "property": "electric field gradients and quadrupole couplings", "method": {"name": "r²SCAN", "program": "dft", "known_error": "In our tests on 74 crystals, 83 quadrupole couplings of various elements lay typically 10% from the measured ones, and within 25% four times in five, though small ones can be far off."}, "notes": ["The gradients are for atoms at rest. Vzz is the tensor's principal value of largest size. A coupling is the size of eQVzz/h, for the isotope's tabulated quadrupole moment Q (Stone, IAEA, INDC(NDS)-0833, 2021). A site's number counts its element's sites in the structure's order."], "caution": "Some of these results are doubtful; see the notes after them.", "structure": {"cell": {"a": 6.823, "b": 6.817, "c": 6.637, "beta": 109}, "sites": [["Zr", "4e", 0.3081, 0.1722, 0.4346], ["Ti", "2a", 0, 0, 0], ["Ti", "4e", 0.2483, 0.677, 0.2539], ["Si", "4e", 0.0065, 0.1252, 0.6302], ["Si", "4e", 0.4214, 0.5359, 0.6402]], "relaxed_in": "r²SCAN", "starting_structure": "a calculated one from the Alexandria database"}, "values": {"sites": {"Zr": {"Vzz_1e21_V_per_m2": -2.39, "asymmetry": 0.6, "isotope": "91Zr", "quadrupole_coupling_size_MHz": 10.2, "highest_NQR_line_MHz": 2.87}, "Ti1": {"Vzz_1e21_V_per_m2": 1.37, "asymmetry": 0.77, "Vzz_axis": "at 88° to its shortest bond (to Si)", "isotope": "49Ti", "quadrupole_coupling_size_MHz": 8.19, "highest_NQR_line_MHz": 1.64}, "Ti2": {"Vzz_1e21_V_per_m2": 1.28, "asymmetry": 0.86, "Vzz_axis": "at 36° to its shortest bond (to Si)", "isotope": "49Ti", "quadrupole_coupling_size_MHz": 7.67, "highest_NQR_line_MHz": 1.51}, "Si1": {"Vzz_1e21_V_per_m2": 2.05, "asymmetry": 0.66}, "Si2": {"Vzz_1e21_V_per_m2": -2.36, "asymmetry": 0.75}}}, "ground_state": {"method": "r²SCAN", "program": "dft", "energy_above_hull_meV_per_atom": 0, "magnetic_order": "none"}, "notes_on_the_results": {"notes": ["At Zr, Si1 and Si2, a coarser mesh of k-points may change the gradient by up to a quarter, or by 0.04 × 10²¹ V/m² where it is small.", "Where the asymmetry is near 1, Vzz's sign and axis say little."]}, "run_times": {"this_property": ["r²SCAN single point with electric field gradients, 2 runs (18 atoms): 13 s (336 k-points) and 23 s (640 k-points) on 16 vCPUs (AMD EPYC)."]}}